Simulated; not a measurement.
{"material": "GaN with La on 33.3% of the cation sites, as a (0001) film at +3% biaxial strain", "wanted": "its permittivity, stiffness and piezoelectric constants", "series": ["GaN with 16 X on cation sites, in a cell of 48 formula units, as a film at +3% strain: the element X changes", "GaN with n La on cation sites, in a cell of 48 formula units, as a film at +3% strain: the number n changes", "GaN with 16 La on cation sites, in a cell of 48 formula units, as a film: the strain changes"], "method": "Plane-wave PAW DFT in our DFT code, at 0 K, in a neutral periodic cell of 48 formula units, Ga32La16N48, with a smooth cutoff centred at 570 eV (510 in HSE06). Structures were searched with the learned potential PET-MAD, and relaxed on the forces of r²SCAN+rVV10. The cations are in one fixed quasi-random arrangement. The film is a bulk cell with no surfaces, whose plane is held at this strain from the same composition's stress-free wurtzite phase (positive is tensile). Its height is free. Values in r²SCAN, PBEsol and LDA are each relaxed again in that functional, on its own lattice. Gaps are between the last filled and the first empty level on four k-points that include Γ, after a search for lower electronic states, and HSE06's are on the r²SCAN+rVV10 structures. Optical permittivities and Born charges are by perturbation theory, on k-points that our DFT code refines. The ions' harmonic response, the stiffness and the Berry phases are by finite differences on a shifted 2×2×2 k-mesh.", "definitions": "Permittivities are relative and at fixed strain, stiffnesses are at fixed field, and piezoelectric constants are the proper ones. All are those of one domain, with no part from moving walls, hopping defects or a change of phase. Axis 3 is c, from a cation to the anion that it bonds along c, and the tensors are averaged about it. d33f = e33/C33 and e31f = e31 − e33·C13/C33 are a clamped film's, kt² = e33²/(e33² + ε₀·ε33·C33), and the sound speed is the longitudinal one at open circuit. Stiffnesses are the slopes of the stress in the strained state, and C13 is that of σ3. The effective polar frequency is that at which one vibration with all the Born charges' strength would give the ions' part of the permittivity. The shifts are means along axis 3, for a field or a strain along it, and linearity is tested only there. Coordinations are Hoppe's effective ones.", "known_errors": ["Mean errors of r²SCAN+rVV10 against measurements at room temperature, with marks that were set beforehand: undoped wurtzites' stiffness, 5% on 15 values (mark 10%); undoped wurtzites' piezoelectric constants, 17% on 6 values (mark 20%); undoped wurtzites' static permittivity, 8% on 5 values (mark 15%); d33 in wurtzite alloys other than AlScN, 57% on 4 values (mark 30%), which misses; their gain in d33, 37% on 6 changes with doping (mark 50%); wurtzites' optical permittivity, 12% on 11 values (mark 10%) and 37% on 5 changes with doping (mark 50%), which misses.", "For GaN alone, the sizes were off by these amounts: static permittivity +0 to +1% (2 values); stiffness −2 to +5% (5 values); optical permittivity +1% (1 value).", "Most alloys' measured values are films' or resonators', and laboratories differ by up to about half, so that error may not all be the method's. Strained films, GaN's piezoelectric constants and hosts other than AlN, GaN and ZnO weren't checked against measurements.", "Against denser k-meshes, in three alloys, the semilocal permittivities, stiffnesses and e33 moved by 0.2% at most, and the shears' e by under 2%.", "In 8 polar cells VASP, along our DFT code's patterns of shifts, differed on average by 12.6% in the ions' part of ε33, 1.2% in e33 and 0.3% in C33.", "In 12 nitride alloys, the standard deviation between two or three quasi-random arrangements was 0 to 8% in e33, 1 to 12% in d33f and 0 to 5% in ε33."], "phases": {"wurtzite": {"static_permittivity_33": {"r²SCAN+rVV10": 20.85, "r²SCAN": 21.54, "PBEsol": 22.24, "LDA": 21.27}, "static_permittivity_11": {"r²SCAN+rVV10": 18.84, "r²SCAN": 21.8, "PBEsol": 19.18, "LDA": 18.6}, "optical_permittivity_33": {"r²SCAN+rVV10": 6.78, "r²SCAN": 6.73, "PBEsol": 7.51, "LDA": 7.4}, "optical_permittivity_11": {"r²SCAN+rVV10": 6.99, "r²SCAN": 6.94, "PBEsol": 7.72, "LDA": 7.62}, "e33_C_per_m2": {"r²SCAN+rVV10": 1.18, "r²SCAN": 1.1, "PBEsol": 1.31, "LDA": 1.31}, "e31_C_per_m2": {"r²SCAN+rVV10": -0.71, "r²SCAN": -0.57, "PBEsol": -0.74, "LDA": -0.81}, "e15_C_per_m2": {"r²SCAN+rVV10": -0.53, "r²SCAN": -0.56, "PBEsol": -0.47, "LDA": -0.52}, "d33f_pm_per_V": {"r²SCAN+rVV10": 5.78, "r²SCAN": 5.52, "PBEsol": 6.84, "LDA": 6.4}, "e31f_C_per_m2": {"r²SCAN+rVV10": -1.25, "r²SCAN": -1.12, "PBEsol": -1.38, "LDA": -1.43}, "thickness_coupling_kt2_percent": {"r²SCAN+rVV10": 3.6, "r²SCAN": 3.1, "PBEsol": 4.3, "LDA": 4.3}, "C33_GPa": {"r²SCAN+rVV10": 205, "r²SCAN": 199, "PBEsol": 191, "LDA": 205}, "C11_GPa": {"r²SCAN+rVV10": 148, "r²SCAN": 129, "PBEsol": 144, "LDA": 157}, "C12_GPa": {"r²SCAN+rVV10": 82, "r²SCAN": 63, "PBEsol": 80, "LDA": 88}, "C13_GPa": {"r²SCAN+rVV10": 95, "r²SCAN": 99, "PBEsol": 92, "LDA": 97}, "C44_GPa": {"r²SCAN+rVV10": 46, "r²SCAN": 46, "PBEsol": 45, "LDA": 46}, "sound_speed_along_c_km_per_s": {"r²SCAN+rVV10": 5.89, "r²SCAN": 5.82, "PBEsol": 5.71, "LDA": 5.83}, "gap_eV": {"r²SCAN+rVV10": 1.47, "r²SCAN": 1.48, "PBEsol": 1.1, "LDA": 1.18, "HSE06": 2.24}, "lattice_constants_A": {"r²SCAN+rVV10": [3.534, 5.36], "r²SCAN": [3.548, 5.372], "PBEsol": [3.534, 5.343], "LDA": [3.496, 5.302]}, "what_explains_them_in_r²SCAN+rVV10": {"c_over_a": 1.517, "mean_u": 0.3939, "least_and_most_buckling_of_a_column_A": [0.16, 0.78], "volume_per_cation_site_A3": 28.99, "density_g_per_cm3": 6.117, "by_element": {"Ga": {"coordination": 3.9, "bond_A": 1.997, "bader_charge_e": 1.57, "born_charge_11_33_e": [2.76, 2.77], "shift_against_N_pm_per_MV_per_cm": 0.48, "shift_against_N_pm_per_percent_of_strain": 0.73}, "La": {"coordination": 4.1, "bond_A": 2.402, "bader_charge_e": 1.84, "born_charge_11_33_e": [3.84, 4.04], "shift_against_N_pm_per_MV_per_cm": 1.01, "shift_against_N_pm_per_percent_of_strain": 1.8}, "N": {"coordination": 3.2, "bond_A": 2.038, "bader_charge_e": -1.66, "born_charge_11_33_e": [-3.12, -3.2]}}, "mean_stress_in_the_plane_GPa": 5.0, "effective_polar_frequency_11_33_per_cm": [341, 320], "ions'_part_of_the_permittivity_33": {"linear": 14.07, "between fields of ±1 MV/cm": 14.11}, "with_the_ions_clamped": {"e33_C_per_m2": -0.86, "C33_GPa": 296}, "ions'_part_of_e33_C_per_m2": {"linear": 2.04, "between strains of ±0.5%": 2.04}}}}, "changes": {"from": "GaN with La on 33.3% of the cation sites, as a (0001) film at 0% biaxial strain", "the wurtzite phase's static permittivity along c": {"r²SCAN+rVV10": 1.13, "r²SCAN": 1.48, "PBEsol": 1.27, "LDA": 0.58, "methods_agree_on_the_sign": "yes"}, "the wurtzite phase's e33, in C/m²": {"r²SCAN+rVV10": 0.13, "r²SCAN": 0.15, "PBEsol": 0.17, "LDA": 0.16, "methods_agree_on_the_sign": "yes"}, "the wurtzite phase's d33 with its plane clamped, in pm/V": {"r²SCAN+rVV10": 0.82, "r²SCAN": 0.95, "PBEsol": 1.14, "LDA": 1.03, "methods_agree_on_the_sign": "yes"}, "the wurtzite phase's thickness coupling kt², in %": {"r²SCAN+rVV10": 0.7, "r²SCAN": 0.7, "PBEsol": 0.9, "LDA": 1.0, "methods_agree_on_the_sign": "yes"}, "the wurtzite phase's C33, in GPa": {"r²SCAN+rVV10": -6, "r²SCAN": -10, "PBEsol": -9, "LDA": -10, "methods_agree_on_the_sign": "yes"}}, "r²SCAN+rVV10_structure_of_the_wurtzite_phase": {"cell_A": [[10.603, 0.0, 0.0], [0.0, 12.243, 0.0], [0.0, 0.0, 10.72]], "fractional_positions": {"Ga": "0.9975 0.0238 0.9955; 0.1658 0.2402 0.9953; 0.9947 0.1531 0.2439; 0.9925 0.0175 0.5025; 0.1311 0.2605 0.4983; 0.9868 0.1749 0.7495; 0.1578 0.4107 0.7532; 0.9926 0.6780 0.2709; 0.1516 0.9322 0.2665; 0.9812 0.4967 0.5195; 0.9849 0.6774 0.7489; 0.1534 0.9229 0.7570; 0.3175 0.1668 0.2732; 0.5155 0.4067 0.2702; 0.5333 0.2467 0.4708; 0.3400 0.4942 0.0112; 0.5011 0.7378 0.9962; 0.5325 0.9166 0.2620; 0.5235 0.7485 0.5085; 0.5150 0.9012 0.7450; 0.8236 0.2462 0.9831; 0.6862 0.1485 0.2664; 0.6884 0.9914 0.5040; 0.8344 0.2468 0.5084; 0.6735 0.1599 0.7297; 0.8289 0.4119 0.7425; 0.6477 0.4933 0.9932; 0.8486 0.9216 0.2658; 0.6852 0.5033 0.5117; 0.8276 0.7499 0.5146; 0.6764 0.6662 0.7458; 0.8461 0.9300 0.7405", "La": "0.1556 0.4049 0.2259; 0.9830 0.4948 0.9675; 0.1312 0.7642 0.0114; 0.1465 0.7658 0.4991; 0.3380 0.9932 0.0062; 0.5018 0.2619 0.0354; 0.3546 0.0050 0.4827; 0.3173 0.1640 0.7235; 0.5209 0.3993 0.7360; 0.3500 0.6773 0.2415; 0.3255 0.4808 0.4858; 0.3412 0.6702 0.7543; 0.6712 0.0109 0.9896; 0.8370 0.4005 0.2555; 0.8013 0.7709 0.9893; 0.6889 0.6610 0.2519", "N": "0.9984 0.0018 0.1876; 0.1605 0.2125 0.1790; 0.9842 0.1723 0.4327; 0.1154 0.4135 0.4429; 0.0005 0.0154 0.6862; 0.1240 0.2643 0.6840; 0.9951 0.1809 0.9351; 0.1861 0.4023 0.9567; 0.9861 0.5393 0.1858; 0.1520 0.7692 0.2468; 0.9647 0.6518 0.4548; 0.1434 0.9522 0.4424; 0.9940 0.5014 0.7116; 0.1411 0.7625 0.7289; 0.9685 0.6747 0.9246; 0.1426 0.9464 0.9356; 0.3428 0.0019 0.2398; 0.5079 0.2348 0.2671; 0.3014 0.2052 0.4493; 0.5413 0.4111 0.4528; 0.3346 0.9632 0.7101; 0.5214 0.2166 0.6510; 0.3251 0.1757 0.9423; 0.4878 0.4304 0.9466; 0.3593 0.4734 0.2101; 0.5276 0.7782 0.1730; 0.3567 0.6817 0.4735; 0.5470 0.8995 0.4412; 0.3117 0.4791 0.7002; 0.5358 0.7528 0.6863; 0.3331 0.6569 0.9921; 0.5150 0.8814 0.9228; 0.6839 0.9970 0.2147; 0.8301 0.2157 0.1695; 0.6923 0.1544 0.4461; 0.8305 0.4105 0.4743; 0.6775 0.9967 0.6914; 0.8295 0.2487 0.6896; 0.6671 0.1858 0.9102; 0.7916 0.4004 0.9286; 0.6506 0.4733 0.1758; 0.8628 0.7741 0.2046; 0.6764 0.6625 0.4651; 0.8469 0.9162 0.4529; 0.6960 0.5148 0.6899; 0.8323 0.7613 0.6993; 0.6380 0.6439 0.9297; 0.8595 0.9464 0.9192"}}, "run_times": ["one phase's search with PET-MAD, and its r²SCAN+rVV10 relaxations in our DFT code (96 atoms): 248 s on 4 vCPUs (AMD EPYC).", "one phase's search with PET-MAD, and its r²SCAN+rVV10 relaxations in our DFT code (96 atoms): 198 s on 8 vCPUs (AMD EPYC).", "one phase's r²SCAN+rVV10 relaxations in our DFT code as a clamped film, with starts and steps from PET-MAD (96 atoms): 321 s on 8 vCPUs (AMD EPYC).", "r²SCAN+rVV10 relaxations and responses to fields and strains, for 1 phase, in our DFT code (96 atoms): 215 s on one H200.", "the phases relaxed again in r²SCAN, in our DFT code, with steps from PET-MAD (96 atoms): 179 s on 8 vCPUs (AMD EPYC).", "r²SCAN relaxations and responses to fields and strains, for 1 phase, in our DFT code (96 atoms): 126 s on one H200.", "the phases relaxed again in PBEsol, in our DFT code, with steps from PET-MAD (96 atoms): 183 s on 8 vCPUs (AMD EPYC).", "PBEsol relaxations and responses to fields and strains, for 1 phase, in our DFT code (96 atoms): 98 s on one H200.", "the phases relaxed again in LDA, in our DFT code, with steps from PET-MAD (96 atoms): 182 s on 8 vCPUs (AMD EPYC).", "LDA relaxations and responses to fields and strains, for 1 phase, in our DFT code (96 atoms): 89 s on one H200.", "HSE06 single points in our DFT code, with a search for lower electronic states (96 atoms): 15 s on one H200."]}